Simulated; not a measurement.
{"formula": "SrMg6Sn6", "space_group": "Immm", "property": "Mössbauer parameters", "of": {"nucleus": "119Sn"}, "method": {"name": "r²SCAN", "program": "dft", "known_error": "In our tests its isomer shifts missed 27 measured ones by 0.12 mm/s on average, and its splittings were typically a quarter off, and too large for tin(II)."}, "notes": ["The parameters are for atoms at rest. Velocities are for the γ ray of 23.87 keV. The splitting has the sign of eQVzz, for the excited level's tabulated quadrupole moment Q of −132 mb (Stone, IAEA, INDC(NDS)-0833, 2021). A site's number counts its element's sites in the structure's order.", "The isomer shift is against CaSnO₃ or SnO₂, from the density at the nucleus by a straight line that is fitted to the measured shifts of 27 sites. How well it ranks similar crystals hasn't been tested.", "Spin–orbit coupling is left out, which can move the gradients at and beside Sn. In our tests it moved some heavy elements' by next to nothing, and Bi's in Bi₂Se₃ by over half.", "The remaining notes are on the crystal's structure and ground state.", "r²SCAN puts grey tin, the reference for Sn, about 0.1 eV per atom too far below white tin, the metal (against the real difference in Mehl et al., arXiv:2010.07168). So a metal's formation energy can be about 0.1 eV too high for each Sn atom, as our fit to measured intermetallics also finds, with a wide scatter. That changes its energy above the hull only where elemental Sn is a competing phase."], "values": {"sites": {"Sn1": {"isomer_shift_mm_per_s": 2.28, "quadrupole_splitting_mm_per_s": 0.47, "Vzz_1e21_V_per_m2": -5.39, "asymmetry": 0.52, "Vzz_axis": "along b (towards a neighbouring Sn)"}, "Sn2": {"isomer_shift_mm_per_s": 2.29, "quadrupole_splitting_mm_per_s": -2.05, "Vzz_1e21_V_per_m2": 23.8, "asymmetry": 0.51, "Vzz_axis": "along a"}, "Sn3": {"isomer_shift_mm_per_s": 2.29, "quadrupole_splitting_mm_per_s": 1.43, "Vzz_1e21_V_per_m2": -15.7, "asymmetry": 0.8, "Vzz_axis": "along b"}}, "mean_isomer_shift_mm_per_s": 2.29}, "structure": {"cell": {"a": 6.284, "b": 9.479, "c": 11}, "sites": [["Sr", "2a", 0, 0, 0], ["Mg", "4h", 0, 0.2217, 0.5], ["Mg", "8k", 0.25, 0.25, 0.25], ["Sn", "4g", 0, 0.3482, 0], ["Sn", "4i", 0, 0, 0.3101], ["Sn", "4j", 0.5, 0, 0.1473]], "relaxed_in": "r²SCAN", "starting_structure": "a calculated one from the Alexandria database"}, "ground_state": {"method": "r²SCAN", "program": "dft", "energy_above_hull_meV_per_atom": 119, "magnetic_order": "none"}, "notes_on_the_results": {"notes": ["By Löwdin's projections, Sn1's valence shell holds 1.63 s and 3.28 p electrons, of which the p orbital along the axis of Vzz holds 0.98 electrons, and the two across it 1.15 each on average; Sn2's valence shell holds 1.72 s and 3.55 p electrons, of which the p orbital along the axis of Vzz holds 0.91 electrons, and the two across it 1.32 each on average; Sn3's valence shell holds 1.68 s and 3.40 p electrons, of which the p orbital along the axis of Vzz holds 1.42 electrons, and the two across it 0.99 each on average. These counts move charge from anions to cations, so they compare only between sites with like neighbours, and to about 0.03 electron. In our tests such counts followed large changes of a gradient, but not always those of about 10%. In a few test crystals an s electron was worth about +3.6 mm/s of shift, and a p electron −0.4."]}, "run_times": {"this_property": ["r²SCAN single point with electric field gradients, 2 runs (13 atoms): 13 s (576 k-points) and 13 s (288 k-points) on 16 vCPUs.", "r²SCAN single point (13 atoms, 288 k-points): 22 s on 16 vCPUs (Intel Xeon).", "Together these used 13 vCPU-minutes."]}}